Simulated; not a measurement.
{"formula": "C13H14N3O4P", "space_group": "C2", "property": "band gap", "method": {"name": "HSE06, without phonons or spin–orbit coupling, but for the values that name the coupling", "program": "dft", "known_error": ""}, "values": {"band_gap_eV": 3.33, "gap_type": "direct", "valence_top_at": "Γ", "conduction_bottom_at": "Γ", "least_direct_gap_eV": 3.33, "band_gap_with_spin_orbit_eV": 3.33}, "structure": {"cell": {"a": 17.397, "b": 10.15, "c": 7.644, "beta": 110.23}, "sites": [["C", "4c", 0.0068, 0, 0.2613], ["C", "4c", 0.0884, 0.9976, 0.3983], ["C", "4c", 0.1076, 0.0806, 0.9465], ["C", "4c", 0.1189, 0.9459, 0.9249], ["C", "4c", 0.1171, 0.1152, 0.4967], ["C", "4c", 0.1414, 0.8864, 0.4319], ["C", "4c", 0.1691, 0.1582, 0.0672], ["C", "4c", 0.1921, 0.8828, 0.0201], ["C", "4c", 0.195, 0.1253, 0.6262], ["C", "4c", 0.2211, 0.9008, 0.5627], ["C", "4c", 0.2424, 0.0949, 0.1622], ["C", "4c", 0.2473, 0.0165, 0.6589], ["C", "4c", 0.254, 0.9602, 0.1383], ["H", "4c", 0.0015, 0.202, 0.8202], ["H", "4c", 0.0405, 0.8062, 0.737], ["H", "4c", 0.0579, 0.4284, 0.3686], ["H", "4c", 0.0615, 0.5748, 0.8757], ["H", "4c", 0.0636, 0.7378, 0.2857], ["H", "4c", 0.0761, 0.1991, 0.4725], ["H", "4c", 0.1624, 0.6965, 0.3849], ["H", "4c", 0.1601, 0.2623, 0.0853], ["H", "4c", 0.2, 0.7785, 1.0021], ["H", "4c", 0.187, 0.4175, 0.7839], ["H", "4c", 0.1917, 0.5214, 0.2373], ["H", "4c", 0.2147, 0.2162, 0.7025], ["H", "4c", 0.207, 0.6502, 0.7426], ["H", "4c", 0.2376, 0.3173, 0.4136], ["P", "2a", 0, 0.4358, 0], ["P", "2b", 0, 0.5688, 0.5], ["O", "4c", 0.0322, 0.3552, 0.177], ["O", "4c", 0.0354, 0.6487, 0.6776], ["O", "4c", 0.0718, 0.4778, 0.4904], ["O", "4c", 0.0727, 0.5282, 0.9978], ["N", "4c", 0.0292, 0.1099, 0.8291], ["N", "4c", 0.0466, 0.8995, 0.7964], ["N", "4c", 0.1218, 0.7705, 0.3366]], "relaxed_in": "r²SCAN+rVV10", "starting_structure": "a measured one from the Crystallography Open Database"}, "ground_state": {"method": "r²SCAN+rVV10", "program": "dft", "energy_above_hull_meV_per_atom": 148, "band_gap_eV": 2.65, "magnetic_order": "none"}, "notes_on_the_results": {"notes": ["Spin–orbit coupling doesn't change the gap in r²SCAN on this structure, and so is taken not to change HSE06's."]}, "run_times": {"this_property": ["HSE06 single point with band energies (70 atoms, 3×3×3 k-mesh, bands at 6 k-points): 75 s on 32 vCPUs (Intel Xeon).", "r²SCAN single point, 2 runs (70 atoms): 16 s (60 k-points) and 18 s (24 k-points) on 16 vCPUs.", "r²SCAN single point with band energies, 2 runs (70 atoms, 24 k-points): 18 s (bands at 42 k-points) and 37 s (bands at 23 k-points) on 16 vCPUs.", "r²SCAN+SOC single point with band energies (70 atoms, 24 k-points, with a search for the band edges over many further k-points): 4.5 min on 16 vCPUs (Intel Xeon).", "Together these used 2.3 vCPU-hours.", "Of these, the runs added for a study of the band edges with spin–orbit coupling (methods run: r²SCAN, r²SCAN+SOC) used 96 vCPU-minutes.", "A calculation may also rest on runs that weren't added for it."]}}